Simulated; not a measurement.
{"formula": "Ti5Fe4Pd", "space_group": "P4/mmm", "property": "plasma frequency and Fermi velocity", "method": {"name": "r²SCAN", "program": "The DFT code and BoltzTraP2 26.3.1", "known_error": "In our tests on 28 metals, its plasma frequencies missed the measured ones by 13% in the median and were mostly too high, most of all in the magnets Fe and FeSn, at 1.7 and 2.6 times the measured."}, "notes": ["BoltzTraP2 interpolated the bands from 544 irreducible k-points. The sums over the Fermi surface are at 300 K, without spin–orbit coupling. The plasma frequency is Drude's, unscreened. All electrons are taken to have one mean free path λ, which isn't calculated. Correlations that make electrons heavier are left out.", "These are the figures of the magnetic order that is given, and can change much with that order.", "The remaining notes are on the crystal's structure and ground state.", "r²SCAN puts the magnetic metals Cr, Fe and Co too low in energy beside many of their compounds, so one that has been made can seem unstable, most of all where that element is among its competing phases.", "r²SCAN can give a metal moments that are too large, or that the real one lacks, and can choose the wrong order."], "caution": "The crystal's structure or ground state is in some doubt; see the notes after the results.", "values": {"plasma_frequency_eV": 3.39, "rms_fermi_velocity_1e5_m_per_s": 3.1, "resistivity_times_mean_free_path_1e-16_ohm_m2": 16.2, "lowest_plasma_frequency_eV": 0.98, "highest_plasma_frequency_eV": 4.1, "resistivity_times_mean_free_path_along_best_axis_1e-16_ohm_m2": 11.3, "resistivity_times_mean_free_path_along_worst_axis_1e-16_ohm_m2": 127}, "structure": {"cell": {"a": 2.996, "c": 15.407}, "sites": [["Ti", "1a", 0, 0, 0], ["Ti", "2g", 0, 0, 0.1935], ["Ti", "2g", 0, 0, 0.3853], ["Fe", "2h", 0.5, 0.5, 0.0977], ["Fe", "2h", 0.5, 0.5, 0.2946], ["Pd", "1d", 0.5, 0.5, 0.5]], "relaxed_in": "r²SCAN", "starting_structure": "a calculated one from the Alexandria database"}, "ground_state": {"method": "r²SCAN", "program": "dft", "energy_above_hull_meV_per_atom": 9, "magnetic_order": "antiferromagnetic", "kind_of_order_is_decided_in_this_method": false}, "notes_on_the_results": {"notes": ["The plasma frequency is 4.10 eV in the ab plane and 0.98 along c, with a root mean square of 3.39. On their own k-mesh, these sums have 0.63 states per eV and atom at the Fermi level.", "The resistivity times λ is 11.3 × 10⁻¹⁶ Ω m² in the ab plane and 127 along c, with a harmonic mean of 16.2.", "The remaining notes are on the crystal's structure and ground state.", "The magnetic order is undecided, since the lowest states are too close to rank with confidence."]}, "run_times": {"this_property": ["r²SCAN single point with band energies, 11 runs (20 atoms, 338 k-points, spin-polarised): from 41 s (bands at 42 k-points) to 96 s (bands at 272 k-points) on 16 vCPUs (AMD EPYC), summing to 14 min.", "BoltzTraP2, band interpolation and Boltzmann transport, 4 runs (20 atoms, 40 bands): from 7 s (42 irreducible k-points) to 12 s (544 irreducible k-points) on 4 vCPUs (AMD EPYC), summing to 33 s.", "Together these used 3.8 vCPU-hours."]}}